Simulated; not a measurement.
{"formula": "GaSn5Te6", "space_group": "C2/m", "property": "orbital make-up of the electronic states", "method": {"name": "r²SCAN+rVV10, with Löwdin's projections of the states", "program": "our DFT code", "known_error": "In our tests on 61 crystals, our DFT code and VASP agreed within 0.05 eV on a centre and 1 point on a share nine times in ten, but another choice of orbitals often changes a share by 10 to 60% of itself, and typically moves a centre by 0.1 eV, or by 0.3 for an early metal's d and 0.7 for a metal's p."}, "notes": ["Our DFT code projects the states on free atoms' orbitals, made orthogonal by Löwdin's method, and our own script averages over energy, so counts and shares are approximate.", "A shell's centre is the mean energy of the middle 80% of its filled states, over all its element's atoms, and its marks are the means around their 10% and 90% points. Its count includes its share of the bonds, so a formally empty shell has one too.", "Energies are from the Fermi level, and states are counted down to −17 eV. A shell may have gaps between its marks, so its centre is a mean and needn't be a level. Weight in a distant band can pull a mark far out, and the centre too.", "Densities of states are of both spins, and are converged to about 5%, except beside narrow peaks and in dips. Those at the Fermi level are averaged over about 0.1 eV, so beside a steep edge they take in its tail.", "The rest of the states lies in shells that aren't named, such as most elements' outer s, or in no orbital, as between the atoms.", "These states are calculated without spin–orbit coupling, which would split Sn 5p and Te 5p."], "values": {"filled_shells": {"Ga 4s": {"electrons_per_atom": 1.7, "centre_eV": -4.63, "lower_mark_eV": -7.9, "upper_mark_eV": -0.4}, "Ga 4p": {"electrons_per_atom": 1.5, "centre_eV": null, "lower_mark_eV": null, "upper_mark_eV": -1.1}, "Sn 5s": {"electrons_per_atom": 1.8, "centre_eV": -6.26, "lower_mark_eV": -9.4, "upper_mark_eV": -1.0}, "Sn 5p": {"electrons_per_atom": 2.0, "centre_eV": null, "lower_mark_eV": null, "upper_mark_eV": -1.1}, "Te 5s": {"electrons_per_atom": 1.8, "centre_eV": -11.37, "lower_mark_eV": -12.3, "upper_mark_eV": -7.3}, "Te 5p": {"electrons_per_atom": 4.3, "centre_eV": -2.92, "lower_mark_eV": -6.5, "upper_mark_eV": -0.8}}, "states_at_the_fermi_level_per_eV_per_atom": 0.32, "mean_states_per_eV_per_atom_in_ranges_from_the_fermi_level": {"−1.5 to 0 eV": 0.46, "−0.3 to 0 eV": 0.41, "0 to 0.3 eV": 0.25, "0 to 1.5 eV": 0.26}, "shares_at_the_fermi_level_percent": {"Te 5p": 48, "Sn 5p": 17, "Sn 5s": 17, "Ga 4s": 10, "Te 5s": 3, "Ga 4p": 2, "the rest": 3}, "states_at_the_fermi_level_per_eV_per_atom_of_its_element": {"Ga 4s": 0.39, "Ga 4p": 0.087, "Sn 5s": 0.13, "Sn 5p": 0.13, "Te 5s": 0.016, "Te 5p": 0.31}}, "structure": {"cell": {"a": 7.65, "b": 13.246, "c": 7.657, "beta": 109.41}, "sites": [["Ga", "2a", 0, 0, 0], ["Sn", "2d", 0, 0.5, 0.5], ["Sn", "4g", 0, 0.3353, 0], ["Sn", "4h", 0, 0.1708, 0.5], ["Te", "4i", 0.2452, 0, 0.7521], ["Te", "8j", 0.2458, 0.164, 0.2461]], "relaxed_in": "r²SCAN+rVV10", "starting_structure": "a calculated one from the Alexandria database"}, "ground_state": {"method": "r²SCAN+rVV10", "program": "our DFT code", "energy_above_hull_meV_per_atom": 44, "magnetic_order": "none"}, "notes_on_the_results": {"notes": ["Part of Ga 4p lies far down, among the s bands, which pull its lower mark down to −11.7 eV, and can pull its centre too, which comes out at −4.38 eV, so neither is given as a value.", "Part of Sn 5p lies far down, among the s bands, which pull its lower mark down to −10.8 eV, and can pull its centre too, which comes out at −3.82 eV, so neither is given as a value.", "Within 1.5 eV of the Fermi level the density of states, per eV and atom and averaged over about 0.1 eV, is highest (0.76) at +1.40 eV. Unaveraged, it is under 0.002, as in a gap or a very light band, from about +0.63 to +0.88 eV."]}, "run_times": {"this_property": ["Our DFT code, r²SCAN+rVV10 single point with density of states (12 atoms, 180 k-points, 1,089-point k-mesh for the density of states): 91 s on 16 vCPUs (AMD EPYC)."]}}